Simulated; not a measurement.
{"formula": "Ti2InC", "space_group": "P6_3/mmc", "property": "Bader charges", "method": {"name": "r²SCAN, with Bader's analysis of the density", "program": "our DFT code", "known_error": "In our tests on over 100 crystals, our DFT code's and VASP's mean charges of an element differed by 0.01 e in the median, and by about 0.3 e at most, in perchlorates, where our DFT code's match a calculation with all the electrons."}, "notes": ["A Bader charge is not an oxidation state: in a salt it's usually smaller, and in an alloy it also counts how the atoms share the space.", "Our own script averages the atoms' charges, and gives any maximum of the density on a bond between two like atoms of a non-metal or metalloid to those atoms.", "Electrons between the atoms, as in an electride, count as an atom's unless the density has a maximum there."], "structure": {"cell": {"a": 3.132, "c": 14.139}, "sites": [["Ti", "4f", "1/3", "2/3", 0.5785], ["In", "2c", "1/3", "2/3", 0.25], ["C", "2a", 0, 0, 0]], "relaxed_in": "r²SCAN", "starting_structure": "a calculated one from the Materials Project"}, "values": {"mean_charges_e": {"Ti": 1.48, "In": -0.83, "C": -2.13}, "mean_basin_volumes_Å3": {"Ti": 10.2, "In": 25.9, "C": 13.8}}, "ground_state": {"method": "r²SCAN", "program": "our DFT code", "energy_above_hull_meV_per_atom": 0, "magnetic_order": "none"}, "run_times": {"this_property": ["Our DFT code, r²SCAN single point with Bader charges (8 atoms, 1,024 k-points): 9 s on 4 vCPUs (AMD EPYC)."]}}